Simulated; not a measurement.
{"formula": "CaMg2WO6", "space_group": "R3", "property": "infrared spectrum", "method": {"name": "r²SCAN, from the harmonic vibrations at Γ and the Born charges", "program": "dft", "known_error": "In our tests of r²SCAN on 200 measured infrared and Raman lines of 41 crystals, half of the frequencies were within 1.6% and nine in ten within 7%, soft ones worst, but no intensity was compared with a measurement."}, "notes": ["By symmetry, the optical modes are 9A + 9E, seen in both Raman and infrared spectra.", "Only a few kinds of bond are examined in naming a mode's motion, so it may also stretch others.", "The lines are at their harmonic, transverse frequencies. Stability away from Γ wasn't calculated. Intensities are areas, averaged over directions and for a mole of the formula as it's written. A relative one has the largest as 100. Brackets give the direction of the field that is absorbed. Only the main shares of the kinetic energy are given.", "The values leave out spin–orbit coupling.", "The remaining notes are on the crystal's structure and ground state.", "In a wide-gap oxide of Ti, V, Nb, Ta, Mo or W, the gap in r²SCAN is typically 0 to 15% below the measured edge of absorption, by our tests.", "With spin–orbit coupling a gap in r²SCAN is usually too narrow, so it needn't be nearer the real one than the gap without."], "structure": {"cell": {"a": 5.282, "c": 14.267}, "sites": [["Ca", "3a", 0, 0, 0], ["Mg", "3a", 0, 0, 0.217], ["Mg", "3a", 0, 0, 0.7192], ["W", "3a", 0, 0, 0.5173], ["O", "9b", 0.0258, 0.3445, 0.121], ["O", "9b", 0.0767, 0.7054, 0.2761]], "relaxed_in": "r²SCAN", "starting_structure": "a calculated one from the Alexandria database"}, "values": {"infrared_active_lines": 18, "strongest_line_cm-1": 499, "its_intensity_km_per_mol": 2485, "total_intensity_km_per_mol": 9139, "highest_polar_longitudinal_frequency_cm-1": 804, "lines": [{"frequency_cm-1": 165, "symmetry": "A (∥ c)", "relative_intensity": 1, "raman_active": true, "kinetic_energy": "Ca 48%, Mg 26%, W 17%"}, {"frequency_cm-1": 214, "symmetry": "E (⊥ c)", "relative_intensity": 6, "raman_active": true, "kinetic_energy": "Ca 38%, Mg 22%, O 20%"}, {"frequency_cm-1": 223, "symmetry": "A (∥ c)", "relative_intensity": 29, "raman_active": true, "kinetic_energy": "O 34%, Mg 32%, Ca 23%"}, {"frequency_cm-1": 235, "symmetry": "E (⊥ c)", "relative_intensity": 29, "raman_active": true, "kinetic_energy": "O 68%, Mg 16%"}, {"frequency_cm-1": 274, "symmetry": "E (⊥ c)", "relative_intensity": 2, "raman_active": true, "kinetic_energy": "O 75%, Mg 17%"}, {"frequency_cm-1": 298, "symmetry": "E (⊥ c)", "relative_intensity": 11, "raman_active": true, "kinetic_energy": "Mg 39%, Ca 33%, O 28%"}, {"frequency_cm-1": 310, "symmetry": "A (∥ c)", "relative_intensity": 20, "raman_active": true, "kinetic_energy": "Mg 69%, O 25%", "motion": "stretches Mg–O"}, {"frequency_cm-1": 340, "symmetry": "A (∥ c)", "relative_intensity": 2, "raman_active": true, "kinetic_energy": "O 94%", "motion": "stretches Mg–O"}, {"frequency_cm-1": 358, "symmetry": "E (⊥ c)", "relative_intensity": 43, "raman_active": true, "kinetic_energy": "Mg 42%, O 41%", "motion": "stretches Mg–O"}, {"frequency_cm-1": 363, "symmetry": "A (∥ c)", "relative_intensity": 0, "raman_active": true, "kinetic_energy": "O 40%, Mg 34%, W 16%"}, {"frequency_cm-1": 382, "symmetry": "A (∥ c)", "relative_intensity": 14, "raman_active": true, "kinetic_energy": "O 90%", "motion": "stretches Mg–O"}, {"frequency_cm-1": 416, "symmetry": "E (⊥ c)", "relative_intensity": 30, "raman_active": true, "kinetic_energy": "O 63%, Mg 36%", "motion": "stretches Mg–O"}, {"frequency_cm-1": 499, "symmetry": "E (⊥ c)", "relative_intensity": 100, "raman_active": true, "kinetic_energy": "O 88%", "motion": "stretches Mg–O and W–O"}, {"frequency_cm-1": 546, "symmetry": "A (∥ c)", "relative_intensity": 36, "raman_active": true, "kinetic_energy": "O 83%"}, {"frequency_cm-1": 584, "symmetry": "E (⊥ c)", "relative_intensity": 0, "raman_active": true, "kinetic_energy": "O 96%"}, {"frequency_cm-1": 629, "symmetry": "E (⊥ c)", "relative_intensity": 33, "raman_active": true, "kinetic_energy": "O 94%", "motion": "stretches W–O"}, {"frequency_cm-1": 635, "symmetry": "A (∥ c)", "relative_intensity": 10, "raman_active": true, "kinetic_energy": "O 98%", "motion": "stretches Mg–O and W–O"}, {"frequency_cm-1": 797, "symmetry": "A (∥ c)", "relative_intensity": 0, "raman_active": true, "kinetic_energy": "O 100%", "motion": "stretches W–O"}]}, "ground_state": {"method": "r²SCAN", "program": "dft", "energy_above_hull_meV_per_atom": 83, "magnetic_order": "none"}, "notes_on_the_results": {"notes": ["The Born charges, as means over directions and each element's atoms, are 2.72 for Ca, 2.11 for Mg, 6.55 for W and −2.25 for O. A line's dipole needn't follow from the mean Born charges, since their principal values run from 1.24 to 2.76 for Mg and from −3.93 to −1.34 for O."]}, "run_times": {"this_property": ["r²SCAN DFPT Γ-point phonons, permittivity and Born charges with their ground state (10 atoms, 98 k-points, further k-points of its own for the field's response): 11 s on 16 vCPUs (AMD EPYC)."]}}